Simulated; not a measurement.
{"formula": "SrAu2Br8", "space_group": "I422", "property": "electric field gradients and quadrupole couplings", "method": {"name": "r²SCAN+rVV10", "program": "dft", "known_error": "These runs use's own PAW data, which differ from the ground state's."}, "notes": ["The gradients are for atoms at rest. Vzz is the tensor's principal value of largest size. A coupling is the size of eQVzz/h, for the isotope's tabulated quadrupole moment Q (Stone, IAEA, INDC(NDS)-0833, 2021).", "Spin–orbit coupling is left out, which can move the gradients at and beside Au. In our tests it moved some heavy elements' by next to nothing, and Bi's in Bi₂Se₃ by over half."], "caution": "The crystal's structure or ground state is in some doubt; see the notes after the results.", "values": {"sites": {"Sr": {"Vzz_1e21_V_per_m2": 2.4, "asymmetry": 0.0, "isotope": "87Sr", "quadrupole_coupling_size_MHz": 17.7, "highest_NQR_line_MHz": 2.95}, "Au": {"Vzz_1e21_V_per_m2": -0.95, "asymmetry": 0.07, "Vzz_axis": "at right angles to c", "isotope": "197Au", "quadrupole_coupling_size_MHz": 12.6, "highest_NQR_line_MHz": 6.29}, "Br": {"Vzz_1e21_V_per_m2": 58.7, "asymmetry": 0.22, "isotope": "79Br", "quadrupole_coupling_size_MHz": 438, "highest_NQR_line_MHz": 221}}}, "structure": {"cell": {"a": 7.276, "c": 12.896}, "sites": [["Sr", "2a", 0, 0, 0], ["Au", "4d", 0, 0.5, 0.25], ["Br", "16k", 0.1645, 0.3195, 0.6184]], "relaxed_in": "r²SCAN+rVV10", "starting_structure": "a calculated one from the Alexandria database"}, "ground_state": {"method": "r²SCAN+rVV10", "program": "dft", "energy_above_hull_meV_per_atom": 17, "magnetic_order": "none"}, "notes_on_the_results": {"notes": ["Among the atoms of Au, Vzz lies along 2 different directions.", "By Löwdin's projections in the DFT code, Au's d orbitals hold 9.37 electrons, and dxy + dx²−y² − (dxz + dyz)/2 − dz² is +0.26, with z along the axis of Vzz. These counts move charge from anions to cations, so they compare only between sites with like neighbours, and to about 0.03 electron. A positive imbalance makes Vzz more positive, but uneven p orbitals, which aren't counted, often outweigh it.", "The gradient at Au is less sure than the known error says. Those of linear gold(I) were 11 to 38% too small, and those of square-planar gold(III) up to 1.9 mm/s off, most of all where the measured one is near zero.", "The remaining notes are on the crystal's structure and ground state.", "In our tests on compounds of Rh, Ir, Pd, Pt or Au with oxygen or a halogen, so narrow a gap in r²SCAN+rVV10 was typically 45 to 65% narrower than HSE06's, which may itself be too wide."]}, "run_times": {"this_property": ["r²SCAN+rVV10 single point with electric field gradients (11 atoms, 5×5×5 k-mesh): 14 s on 4 vCPUs (Intel Xeon).", "r²SCAN+rVV10 single point (11 atoms, 5×5×5 k-mesh): 16 s on 4 vCPUs (AMD EPYC).", "Together these used 2.0 vCPU-minutes."]}}